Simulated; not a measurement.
{"step": "N2H4* → NH2NH* + H*", "covered_by": "NH*, 4 in the cell, or 4.0 a nm²", "face": "Rh(111)", "about": "Part of a network of reactions for the thermal atomic layer deposition of Rh on itself. The slab was cut from the crystal at rev-vdW-DF2's lattice (a = 3.811 Å), and is 6.6 Å thick, with its lowest 50% of atoms held. In rev-vdW-DF2's tests of this slab with Cl, CO and an adatom, a finer k-mesh than the energies' moved an energy of adsorption by up to 0.01 eV (0.6%), a wider cell (where the site was the same) by 0.04 eV (2.1%), and more held layers by 0.06 eV (3.0%), where the percentages are of those energies' mean size. The clean slab has no moment in rev-vdW-DF2, but r²SCAN+rVV10 has a magnetic state that is 3 meV an atom lower, which isn't used.", "method": "Plane-wave PAW DFT in our DFT code. rev-vdW-DF2 made the structures and vibrations, from starts that learned potentials proposed, and r²SCAN+rVV10, optB88-vdW and RPBE are single points on those structures. optB88-vdW is close kin to rev-vdW-DF2, so their agreement shows little. RPBE has no dispersion, so it binds large fragments too weakly, to the slab and to each other. A star marks what is adsorbed. Energies are electronic, with no zero-point energy unless they say so. PET-MAD ran with D3 dispersion. The slab is Rh64, with its lowest 32 atoms held, in a cell of 1.01 nm² by 22.5 Å, with a dipole correction. Its k-mesh is 2×2 shifted for structures and 3×3 shifted for energies, which are extrapolated from a Gaussian smearing of 0.2 eV. Each energy had a search for lower electronic states. rev-vdW-DF2's also tested for a magnet, and the other methods have spin only where it found one. In a bond or a structure the slab's atoms are marked (s) and the layer's (l), and z is from the slab's highest atom under the layer alone. Atoms count as bonded within 1.22 times the sum of their covalent radii plus 0.1 Å, and hollows of different stacking aren't told apart. Wavenumbers are with the slab held still, so by the reduced mass the stretch of a bond to one of its atoms is too low, by up to about half where that atom is much the lighter. The layer is held still too, so the stretch of a heavy atom's bond to one of its light atoms can be several times too low. The layer's copies are spectators, and whatever the equation names is added to them. Every structure has that same count, which stay whole on the slab but are arranged anew, and its energy is taken against the layer alone, as its own search arranged it, which needn't be the lowest way. What is added can squeeze the spectators into the rest of a small cell, which can cost more than on a wide face at this coverage. Only a metal atom that is added, bare or in a complex, may bond to spectators, and not if one of its ligands is their like. Any other bond to one counts as another species, and so as another step. Whether such a layer would form, or last at a process's temperature, isn't tested here. Each reactant and product is at its lowest found, in a cell of its own with the whole layer.", "the_layer_alone_in_rev-vdW-DF2": {"copies_by_their_bonds": {"N to 3 Rh": 4}}, "search": "The learned potential PET-MAD began 18 scans and 40 guesses with the bonds half made, tried tops in 64 further arrangements of the spectators, and refined the lowest. DFT tried 3 of its lowest paths, and a lower one may exist. Moves between sites, of the spectators too, are taken to be faster than the step.", "known_errors": ["Against 15 barriers of small molecules on Ru, Rh, Ir and NiAl, derived from measurements (three are those of functionals that match molecular beams, one of them RPBE), the mean absolute error was 0.41 eV (46% of the mean size) in rev-vdW-DF2, 0.50 (55%) in r²SCAN+rVV10, 0.35 (39%) in optB88-vdW and 0.16 (18%) in RPBE. On average rev-vdW-DF2 put the 7 from the gas 0.56 eV (77%) too low, the 5 splittings on the surface 0.29 eV (31%) too low and the 3 recombinations 0.28 eV (22%) too high. In rev-vdW-DF2, 29 differences between them of over 0.2 eV (0.87 on average) were 58% off, and 86% had the right sign. So rev-vdW-DF2 missed our pass mark (0.2 eV and 25%, with differences under 50% off and 85% right in sign). RPBE met it. Trends between faces are barely tested. No measured case had a halogen, a precursor or a large ligand, or was on Mo or a silicide.", "That check is of clean faces. Among spectators only two values were checked, water's binding among O on Ru and CO's barrier to burning among O on Rh (with 0.44 of a layer, against the measured 0.5), and the mean absolute error was 0.18 eV (20% of the mean size) in rev-vdW-DF2, 0.33 (37%) in r²SCAN+rVV10, 0.18 (21%) in optB88-vdW and 0.27 (30%) in RPBE. These are too few for a pass.", "A lower arrangement may exist. A fragment that is no step's reactant has seldom had such a start.", "Of 161 random states and tops on covered faces, a search twice as long from another seed found one lower by over 0.1 eV for 29 (18%), by 1.12 eV at most, and only a higher one for 25. It found one for 1 of the 2 that had none.", "In 14 random cases with no spin in the narrower cells, VASP's r²SCAN+rVV10 gave the saddles' heights over their two ends within 0.008 eV of this program's on average (1.0% of their mean size), and 0.04 eV at worst."], "outcome": "The top is a saddle that was converged on DFT's forces, with a negative curvature along its mode. DFT relaxations from its two sides gave the structures before and after it. Those could stop at 0.05 eV/Å, so either may be a shelf and no true minimum.", "top_above_the_reactants_eV": {"covered": {"rev-vdW-DF2": 0.81, "r²SCAN+rVV10": 0.81, "optB88-vdW": 0.89, "RPBE": 1.08, "range": "0.27 eV, 30% of their mean size (0.08 eV without RPBE)"}, "clean": {"rev-vdW-DF2": 0.83, "r²SCAN+rVV10": 0.88, "optB88-vdW": 0.86, "RPBE": 0.88}}, "top_above_the_free_molecule_eV": {"covered": {"rev-vdW-DF2": -0.4, "r²SCAN+rVV10": -0.6, "optB88-vdW": -0.33, "RPBE": 0.67, "range": "1.27 eV, 254% of their mean size (0.27 eV without RPBE)", "signs": "differ, but only by RPBE's"}, "clean": {"rev-vdW-DF2": -0.73, "r²SCAN+rVV10": -0.88, "optB88-vdW": -0.66, "RPBE": 0.28}}, "top_above_the_products_eV": {"covered": {"rev-vdW-DF2": 1.0, "r²SCAN+rVV10": 1.11, "optB88-vdW": 0.97, "RPBE": 0.99, "range": "0.14 eV, 14% of their mean size (0.14 eV without RPBE)"}, "clean": {"rev-vdW-DF2": 1.24, "r²SCAN+rVV10": 1.38, "optB88-vdW": 1.21, "RPBE": 1.16}}, "reaction_energy_eV": {"covered": {"rev-vdW-DF2": -0.2, "r²SCAN+rVV10": -0.3, "optB88-vdW": -0.08, "RPBE": 0.09, "range": "0.39 eV, 233% of their mean size (0.22 eV without RPBE)", "signs": "differ, but only by RPBE's"}, "clean": {"rev-vdW-DF2": -0.4, "r²SCAN+rVV10": -0.5, "optB88-vdW": -0.35, "RPBE": -0.28}}, "rise_of_the_top_from_the_clean_face_eV": {"rev-vdW-DF2": 0.33, "r²SCAN+rVV10": 0.29, "optB88-vdW": 0.33, "RPBE": 0.39, "range": "0.10 eV, 30% of their mean size (0.04 eV without RPBE)", "signs": "agree"}, "rates": {"about": "By transition-state theory, at kT/h over the highest in free energy of the top and the two sides, with no tunnelling, diffusion or count of equivalent paths. Where two fragments meet, a constant is per site, and is to be multiplied by both coverages. The adsorbate's atoms vibrate harmonically on a rigid slab, with imaginary modes and those under 50 cm⁻¹ raised to that, which understates the entropy of what is loosely bound. They leave out the layer's own vibrations and the entropy of its arrangements.", "°C": [200, 300, 400], "forward": {"rev-vdW-DF2_zero_point_change_to_the_top_eV": -0.21, "rev-vdW-DF2_prefactor_over_the_top_at_300_°C_per_s": "7.5e+11", "log10_rate_constant_per_s": {"rev-vdW-DF2": [5.5, 6.7, 7.5], "r²SCAN+rVV10": [5.5, 6.7, 7.5], "optB88-vdW": [4.7, 6.0, 6.9], "RPBE": [2.6, 4.3, 5.4], "range": [2.9, 2.4, 2.1], "range_without_RPBE": [0.8, 0.7, 0.6]}}, "backward": {"rev-vdW-DF2_zero_point_change_to_the_top_eV": -0.05, "rev-vdW-DF2_prefactor_over_the_top_at_300_°C_per_s": "1.3e+13", "log10_rate_constant_per_s": {"rev-vdW-DF2": [2.9, 4.7, 6.0], "r²SCAN+rVV10": [1.8, 3.8, 5.2], "optB88-vdW": [3.3, 5.1, 6.3], "RPBE": [3.1, 4.9, 6.1], "range": [1.5, 1.3, 1.1], "range_without_RPBE": [1.5, 1.3, 1.1]}}, "from_the_gas": {"about": "Of an ideal gas that is trapped at every collision, and then either leaves or takes this step, on 15 sites a nm². It assumes a free way to where the path begins, which may be a ready hole in the layer, so the real chance may be orders of magnitude lower.", "collisions_per_site_and_s_at_10_Pa": [14000.0, 13000.0, 12000.0], "log10_chance_per_collision_if_the_way_in_is_free": {"rev-vdW-DF2": [0.0, -0.2, -0.5], "r²SCAN+rVV10": [0.0, 0.0, 0.0], "optB88-vdW": [-0.1, -0.5, -0.9], "RPBE": [-10.2, -9.2, -8.4], "range": [10.2, 9.2, 8.4], "range_without_RPBE": [0.1, 0.5, 0.9]}}}, "in_rev-vdW-DF2": {"apart": {"N2H4*": "N to 1 Rh", "H*": "H to 3 Rh", "NH2NH*": "N to 2 Rh; N to 1 Rh"}, "along_the_path": {"before": {"eV_against_the_top_on_the_structures_mesh": -0.72, "parting_N1–H2_Å": 1.03, "bonded": "N to 1 Rh (×2)"}, "top": {"eV_against_the_top_on_the_structures_mesh": 0.0, "parting_N1–H2_Å": 1.53, "bonded": "N to 1 Rh (×2); H to 1 Rh"}, "after": {"eV_against_the_top_on_the_structures_mesh": -0.58, "parting_N1–H2_Å": 3.36, "bonded": "N to 1 Rh (×2); H to 3 Rh"}}, "at_the_top": {"bonds_to_the_slab_Å": {"N1–Rh(s)": [2.08], "H2–Rh(s)": [1.69], "N4–Rh(s)": [2.13]}, "own_bonds_Å": {"N1–H3": 1.03, "N1–N4": 1.44, "N4–H5": 1.03, "N4–H6": 1.03}, "bader_charge_e": -0.02, "bader_charges_e": {"N1": -0.62, "H2": 0.16, "H3": 0.35, "N4": -0.66, "H5": 0.37, "H6": 0.38}, "work_function_eV": {"the_layer_alone": 4.18, "with_it": 3.44}, "wavenumbers_cm-1": "812i 158 194 324 367 465 546 592 716 861 1016 1142 1162 1284 1528 3262 3291 3355", "to_the_nearest_spectators_Å": ["H2–N(l) 2.56", "N1–N(l) 3.47", "H2–N(l) 3.66"], "structure_Å": "N1 0.00 0.00 1.96; H2 1.25 -0.70 1.43; H3 -0.75 -0.17 2.64; N4 0.42 1.38 1.98; H5 1.29 1.49 2.53; H6 -0.32 2.01 2.31; Rh(s) -0.47 -0.45 -0.02; Rh(s) 2.19 -0.50 0.04; Rh(s) 0.79 1.87 -0.06; N(l) 3.57 0.35 1.19; N(l) -3.20 1.11 1.20; N(l) 0.82 -4.32 1.18"}}, "doubts": ["The barrier to getting through the layer from the gas has no estimate here, and may be what limits this step."], "run_times": ["a search for a fragment's layers with the learned potential PET-MAD (104 atoms): 1,187 s on 16 vCPUs (AMD EPYC).", "anneals by molecular dynamics, and relaxations with a learned potential, and not DFT (72 atoms): 93 s on one shared H100.", "relaxations with a learned potential, and not DFT (72 atoms): 1 s on one shared H100.", "rev-vdW-DF2 relaxation of a slab in our DFT code, 4 runs (72 atoms): 35 to 42 s each on 16 vCPUs (AMD EPYC).", "rev-vdW-DF2 single point on a slab in our DFT code, with a search for lower electronic states, 3 runs (72 to 78 atoms): 18 to 307 s each on 16 vCPUs (AMD EPYC).", "a search for a fragment's poses with the learned potential PET-MAD (70 atoms): 148 s on 16 vCPUs (AMD EPYC).", "a search for a step's saddles with the learned potential PET-MAD, 2 runs (70 to 78 atoms): 617 to 1,057 s each on 16 vCPUs (AMD EPYC).", "a search for a fragment's poses among spectators with the learned potential PET-MAD (78 atoms): 195 s on 16 vCPUs (AMD EPYC).", "rev-vdW-DF2 search for a saddle and its ends in our DFT code, with the learned potential PET-MAD choosing the steps (78 atoms): 864 s on 16 vCPUs (Intel Xeon).", "r²SCAN+rVV10 single point on a slab in our DFT code, with a search for lower electronic states, 2 runs (72 to 78 atoms): 89 to 327 s each on 16 vCPUs (AMD EPYC, Intel Xeon).", "optB88-vdW single point on a slab in our DFT code, with a search for lower electronic states, 2 runs (72 to 78 atoms): 37 to 49 s each on 16 vCPUs (AMD EPYC).", "RPBE single point on a slab in our DFT code, with a search for lower electronic states, 2 runs (72 to 78 atoms): 25 to 38 s each on 16 vCPUs (AMD EPYC).", "rev-vdW-DF2 force constants of an adsorbate by finite differences in our DFT code (78 atoms): 1,061 s on 16 vCPUs (Intel Xeon)."]}